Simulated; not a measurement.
{"formula": "C9H10N4O3", "space_group": "P-1", "property": "relaxed structure and formation energy", "method": {"name": "r²SCAN+rVV10", "program": "dft", "known_error": "On molecular and organic crystals with hydrogen in our tests, none with a Hubbard U, it put 14 formation energies 0.1 eV per atom below their measured enthalpies, and made volumes 5% too small, on average. Its competing phases and elements may have used any of our builds. Put on one zero, their energies agreed within 0.13 meV per atom in nine of ten, but about one magnetic run in fifty ended in another state."}, "notes": ["The hull is built from a list of measured and predicted phases of these elements, in the same method. Most of those were relaxed by a learned potential and then loosely by DFT, which in a few left the potential's cell as it was.", "The formation energy leaves out zero-point energy, which matters with so much hydrogen, and in our tests those of compounds rich in N–H bonds lay 0.06 to 0.19 eV per atom below their measured enthalpies.", "The cohesive energy is relative to free atoms, and not to free molecules.", "An organic compound can lie far above the hull and still keep, since its bonds change only over high barriers.", "The groups are judged by their atoms' distances, and leave out bonds to metals.", "A label such as C1 counts that element's sites, in the structure's order.", "The formation energy is relative to graphite, H₂ molecules, O₂ molecules and N₂ molecules.", "Our list of phases has no other structure of this formula, so none was compared.", "In a crystal of molecules, the gap in r²SCAN+rVV10 was typically 35 to 45% narrower than by G₀W₀ in our tests."], "structure": {"cell": {"a": 4.146, "b": 11.325, "c": 11.778, "alpha": 116.55, "beta": 91.97, "gamma": 95.44}, "sites": [["C", "2i", 0.0038, 0.1602, 0.0636], ["C", "2i", 0.1027, 0.3183, 0.9772], ["C", "2i", 0.1953, 0.1928, 0.9788], ["C", "2i", 0.1957, 0.8005, 0.3951], ["C", "2i", 0.2497, 0.4655, 0.3563], ["C", "2i", 0.2796, 0.6721, 0.3499], ["C", "2i", 0.3154, 0.8706, 0.3313], ["C", "2i", 0.401, 0.0697, 0.3115], ["C", "2i", 0.4423, 0.3037, 0.8007], ["H", "2i", 0.0481, 0.8439, 0.4739], ["H", "2i", 0.1303, 0.4096, 0.2604], ["H", "2i", 0.1731, 0.1089, 0.8837], ["H", "2i", 0.1515, 0.4266, 0.419], ["H", "2i", 0.1886, 0.4544, 0.9129], ["H", "2i", 0.3215, 0.0255, 0.2106], ["H", "2i", 0.3266, 0.1686, 0.3604], ["H", "2i", 0.3359, 0.9256, 0.6772], ["H", "2i", 0.453, 0.2102, 1.0124], ["H", "2i", 0.5114, 0.4621, 0.3539], ["O", "2i", 0.0926, 0.6179, 0.9503], ["O", "2i", 0.1773, 0.601, 0.4095], ["O", "2i", 0.2467, -0.0049, 0.371], ["N", "2i", 0.1526, 0.866, 0.8698], ["N", "2i", 0.2446, 0.3623, 0.899], ["N", "2i", 0.4588, 0.6181, 0.2516], ["N", "2i", 0.4947, 0.8197, 0.2323]], "relaxed_in": "r²SCAN+rVV10", "before_relaxation": {"source": "a measured one from the Crystallography Open Database", "space_group": "P-1", "cell": {"a": 4.176, "b": 11.296, "c": 12.07, "alpha": 116.93, "beta": 90.48, "gamma": 95.77}, "sites": [["C", "2i", 0.0062, 0.1624, 0.0627], ["C", "2i", 0.1051, 0.3162, 0.9742], ["C", "2i", 0.1928, 0.1902, 0.9747], ["C", "2i", 0.1929, 0.8063, 0.3921], ["C", "2i", 0.24, 0.4714, 0.3539], ["C", "2i", 0.2736, 0.6781, 0.347], ["C", "2i", 0.3148, 0.8754, 0.3304], ["C", "2i", 0.407, 0.0778, 0.3154], ["C", "2i", 0.4461, 0.2993, 0.8], ["H", "2i", 0.0623, 0.8441, 0.4609], ["H", "2i", 0.1335, 0.42, 0.2704], ["H", "2i", 0.1494, 0.1144, 0.8903], ["H", "2i", 0.1627, 0.4315, 0.4073], ["H", "2i", 0.2078, 0.4398, 0.9107], ["H", "2i", 0.3369, 0.0379, 0.227], ["H", "2i", 0.3523, 0.1698, 0.3576], ["H", "2i", 0.3593, 0.9217, 0.6761], ["H", "2i", 0.4256, 0.2008, 0.9979], ["H", "2i", 0.4737, 0.4701, 0.3485], ["O", "2i", 0.0883, 0.6191, 0.954], ["O", "2i", 0.1666, 0.6072, 0.4057], ["O", "2i", 0.2473, 0.001, 0.3706], ["N", "2i", 0.1415, 0.8614, 0.8699], ["N", "2i", 0.2476, 0.3594, 0.8971], ["N", "2i", 0.4535, 0.6227, 0.2512], ["N", "2i", 0.4947, 0.8248, 0.2331]]}}, "values": {"formation_energy_eV_per_atom": -0.237, "energy_above_hull_meV_per_atom": 249, "cohesive_energy_eV_per_atom": 4.87, "band_gap_eV": 3.64, "gap_is_direct": true, "least_direct_gap_eV": 3.64, "density_g_per_cm3": 1.5, "volume_Å3_per_atom": 9.44, "magnetic_order": "none", "covalent_groups_of_non_metals_per_formula_unit": {"C9H10N4O3": 1}, "dimensions_of_bonding": 0, "is_polar": false, "nearest_neighbours_Å": {"H–N": 1.03, "C–H": 1.08, "C–N": 1.15, "C–O": 1.23}, "neighbours": {"C1": "1 N at 1.15 Å and 1 C at 1.45 Å (N–C–C 179°)", "C2, C6 and C7": "1 O at 1.23 to 1.34 Å, 1 N at 1.33 to 1.36 Å and 1 C at 1.39 to 1.51 Å", "C3": "2 H at 1.09 Å (106° apart) and 2 C at 1.45 and 1.51 Å (C–C–C 111°)", "C4": "1 H at 1.08 Å and 2 C at 1.39 Å (C–C–C 115°)", "C5 and C8": "3 H at 1.09 Å and 1 O at 1.44 Å", "C9": "3 N (2 at 1.33 and 1 at 1.39 Å)", "H1, H2, H3, H4, H6, H7, H8, H9 and H10": "1 C at 1.08 to 1.09 Å", "H5": "1 N at 1.03 Å, facing 1 O at 1.79 Å (N–H···O 175°)", "O1": "1 C at 1.23 Å", "O2 and O3": "2 C at 1.34 to 1.44 Å (117° apart)", "N1": "1 C at 1.15 Å", "N2": "1 H at 1.03 Å and 2 C at 1.36 and 1.39 Å (C–N–C 132°)", "N3 and N4": "2 C at 1.33 to 1.34 Å (115° apart)"}, "lowest_mixture_of_other_formulas": [{"formula": "NH4CH2O2N", "space_group": "Ibam", "share_of_atoms": 0.635, "formation_energy_eV_per_atom": -0.731, "structure_is_from": "the Materials Project"}, {"formula": "C", "share_of_atoms": 0.269}, {"formula": "C3H6N6", "space_group": "P2_1/c", "share_of_atoms": 0.096, "formation_energy_eV_per_atom": -0.23}], "energy_above_that_mixture_meV_per_atom": 249}, "measured": ["Measured at 120 K: a = 4.176 Å, b = 11.296 Å, c = 12.070 Å, α = 116.93°, β = 90.48° and γ = 95.77° (Acta Crystallographica C, 2010; COD 2017862). The relaxed volume is 2.7% smaller. In the measured cell, the relaxed fractional coordinates put every atom but H within 0.12 Å of its measured place, and every H within 0.22 Å. A measured place of H is often rough, above all where it was found with X-rays, which hardly see H and put it too near the atom that it is bonded to."], "notes_on_the_results": {"notes": ["DFT reaches this structure both by itself and after a learned potential has taken the relaxation's first steps. No distortion of lower symmetry was looked for, except any that an order of spins or orbitals brings, so the crystal may be unstable against one.", "The strongest bonds, judged by their lengths, form separate C₉H₁₀O₃N₄ groups, and the shortest contact between those is H–O at 1.79 Å. Between atoms other than H it is O–N at 2.82 Å.", "No moments survive from a start with parallel spins.", "The band gap is direct, at the zone-boundary point k = (0.5, 0, −0.5). The valence bands are as high at the zone-boundary point k = (0.5, 0, 0), to within 0.01 eV. Here k is in the reciprocal axes of the conventional cell."]}, "run_times": {"relaxation_and_ground_state": ["The learned potential PET-MAD, first guess at the structure, which DFT may not use (52 atoms): 37 s on 4 vCPUs (AMD EPYC).", "r²SCAN+rVV10 single point, 2 runs (52 atoms, 20 k-points, spin-polarised): 29 to 32 s each on 16 vCPUs (Intel Xeon).", "r²SCAN+rVV10 relaxation, 5 runs (52 atoms): from 8 s (20 k-points, 2 steps) to 48 s (20 k-points, 15 steps) on 16 vCPUs, summing to 2.0 min.", "r²SCAN+rVV10 single point with band energies, 3 runs (52 atoms, 20 k-points): from 9 s (bands at 15 k-points) to 36 s (bands at 108 k-points) on 16 vCPUs (AMD EPYC), summing to 70 s.", "Together these used 69 vCPU-minutes."]}}